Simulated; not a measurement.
{"formula": "BaSr3Zr4O12", "space_group": "Pm", "property": "second-order optical susceptibility", "method": {"name": "r²SCAN perturbation theory to third order, for the electrons at low frequency with the ions held", "program": "The DFT code, with our own scripts for the figures over directions", "known_error": "In our tests on 17 crystals with gaps over 1.5 eV in r²SCAN, a main entry was typically 15% from the one measured with infrared light and at worst 3 times it, in NaNO₂, and small entries were far rougher."}, "notes": ["The response has local fields but no excitons, and keeps r²SCAN's own gap, which is about 4.1 eV on its k-mesh, though a mesh can miss the band edges.", "d is half of χ⁽²⁾, in Voigt's notation with x, y and z along a, b and c. Symmetry, and Kleinman's at low frequency, gives the entries that aren't listed, and all change sign in the inverted crystal.", "A powder's d is Kurtz and Perry's root mean square over orientations, which ignores phase matching. The largest d is a size, without its sign.", "Miller's ratio is the powder's d over the cube of the mean linear susceptibility.", "The remaining notes are on the crystal's structure and ground state.", "The gap in r²SCAN is typically 20 to 30% too narrow, by our tests."], "values": {"powder_d_pm_per_V": 0.29, "largest_d_with_pump_and_harmonic_polarised_alike_pm_per_V": 0.52, "light_polarised_for_that_d": "at θ = 84° from z and φ = 0° from x", "d_pm_per_V": {"d11": 0.51, "d33": -0.36, "d13": -0.16, "d32": -0.13, "d31": 0.09, "d12": -0.08}, "refractive_indices_for_light_polarised": {"along b": 2.072, "at θ = 16° from z and φ = 0° from x": 2.073, "at θ = 74° from z and φ = 180° from x": 2.083}, "miller_ratio_pm_per_V": 0.008}, "structure": {"cell": {"a": 5.845, "b": 8.259, "c": 5.862, "beta": 90.18}, "sites": [["Ba", "1a", 0.0002, 0, 0.0014], ["Sr", "1a", 0.4896, 0, 0.4873], ["Sr", "1b", 0.4981, 0.5, 0.5337], ["Sr", "1b", 0.9905, 0.5, 0.0411], ["Zr", "2c", 0.4952, 0.2531, 0.0117], ["Zr", "2c", 0.9963, 0.2524, 0.5154], ["O", "1a", 0.5437, 0, 0.0366], ["O", "1a", 0.9279, 0, 0.5099], ["O", "1b", 0.064, 0.5, 0.5087], ["O", "1b", 0.4231, 0.5, 0.9853], ["O", "2c", 0.2226, 0.2294, 0.2386], ["O", "2c", 0.2803, 0.2126, 0.7285], ["O", "2c", 0.7212, 0.2909, 0.2878], ["O", "2c", 0.7764, 0.2862, 0.7926]], "relaxed_in": "r²SCAN", "starting_structure": "a calculated one from the Materials Project"}, "ground_state": {"method": "r²SCAN", "program": "dft", "energy_above_hull_meV_per_atom": 9, "magnetic_order": "none"}, "run_times": {"this_property": ["r²SCAN DFPT Raman tensors and χ⁽²⁾ with their ground state (20 atoms, 18 k-points, 100-point k-mesh for the density and further k-points of its own for the field's response): 2.9 min on 16 vCPUs (AMD EPYC)."]}}